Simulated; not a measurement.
{"title": "Selective deposition: RuO₄ [ruthenium tetroxide] on a layer of the inhibitor OctPO₃H₂ [octylphosphonic acid] on methylated amorphous SiO₂ (a model of SiOCH), with 2.8 Si–CH₃ and 1.4 OH per nm²", "layer": {"each_molecule_binds_by": "OctPO₃H₂ + OH* → PC₈H₁₈O₃* + H₂O", "molecules_in_the_full_cell": 1, "molecules_per_nm2": 0.7, "note": "The layer is taken as given here, whether or not it would form and last at a process's temperature."}, "notation": "A star marks what is bound to the surface, and an inhibitor's group is written as its formula in square brackets.", "series": [{"series": "Selective deposition: RuO₄ [ruthenium tetroxide] on a layer of OctPO₃H₂ [octylphosphonic acid] on each surface", "what_changes": "the surface"}, {"series": "Selective deposition: each precursor on a layer of OctPO₃H₂ [octylphosphonic acid] on methylated amorphous SiO₂ (a model of SiOCH), with 2.8 Si–CH₃ and 1.4 OH per nm²", "what_changes": "the precursor"}, {"series": "Selective deposition: RuO₄ [ruthenium tetroxide] on a layer of each inhibitor on methylated amorphous SiO₂ (a model of SiOCH), with 2.8 Si–CH₃ and 1.4 OH per nm²", "what_changes": "the inhibitor"}], "method": {"slab": "The slab was cut from a glass that the learned potential PET-MAD-S 1.6 quenched from the melt, and that r²SCAN+rVV10 relaxed to zero stress. Its lower part is held, and the cut bonds there are capped with H or OH. That potential chose which silanols to condense, and CH₃ then took the place of four of the six OH that were left. One OH lies in the open, and the other is sheltered, on a Si that also bears a CH₃. r²SCAN+rVV10 relaxed that, and found none of a learned potential's annealed forms lower. Learned potentials proposed the layer's packing. For this record DFT relaxed all but the 34 held atoms of the slab's 137 (Si₂₉PC₁₂H₃₇O₅₈), in a periodic cell of 12.05 by 12.04 Å at 91° (1.45 nm²) that is 27.5 Å high.", "dft": "Plane-wave PAW DFT, with a cutoff of 540 eV (around which the plane waves fade out), the Γ point alone, Gaussian smearing of 0.01 eV and a dipole correction. Each gas is one molecule in a box, at the same cutoff. Structures were converged on r²SCAN+rVV10's own forces, to 0.05 eV/Å, or at worst 0.1, unless a doubt says otherwise, by our optimiser, in which a learned potential only chooses the next point. Each energy is then a single point with a search for lower electronic states, magnetic ones included. The values in HSE06-D3(BJ), optB88-vdW, rev-vdW-DF2 and ωB97M-V are such single points on r²SCAN+rVV10's structures, and not those methods' own minima or saddles.", "search": "The structures were proposed by the potential PET-MAD (PET-MAD-S 1.6, learned from r²SCAN without spin), with D3(BJ) added. For binding, the whole precursor was dropped on the layer from up to 32 starts, and the lowest were briefly annealed with the layer. A reaction's own start counts as bound too, unless the potential's way in to it has a hump that would hinder it. A lower start behind such a hump is noted, or listed as a reaction if it binds by over 1.8 eV. Each search's energies count from the lowest, in DFT, of a few forms of the layer alone, among them any lower one that it had itself made. These reactions were searched, unless a note says otherwise: the sort that is fastest on the clean face and up to two others, at the roomiest places that the layer leaves, and the likeliest of a few sorts of attack on the inhibitor. For each, the precursor was lowered into the layer from up to 32 starts, held with its bonds half made, and annealed. The lowest structures were climbed to saddles, or scanned along those bonds. Where the top was low, the precursor was also drawn back out by stages, to look for a higher point on its way in. DFT then converged the best path's top and its products, but didn't follow the path between them. A saddle has a negative curvature in DFT along the reacting bonds, and may have soft unstable motions besides. Where none was reached, the top is a structure that springs held, without the springs' energy, which can lie above or below the true saddle. Where the way in has a top too, the values are for the one whose free energy at 500 K is estimated to be higher, and each rate takes whichever is higher by its own method and temperature. A second learned potential also annealed some of the best structures, and its structure is used where DFT found that clearly lower. A lower pose or path, or another reaction altogether, may exist.", "states": "All of these are r²SCAN+rVV10's, unless a key names another method. An atom's number is its place in the cell, and a bonded neighbour is any atom within about 1.3 times the sum of the covalent radii, which at a saddle can be a mere contact. Energies count from the surface before the step, with any arriving gas far away. Atoms' moments are Hirshfeld's. A slab's gap and edges are those of the whole thin slab at its k-points, surface states and underside included, so they aren't the material's own. The dipole is the whole cell's, and is positive where its positive end is on top. The room above a site is the mean distance to the inhibitors' nearest heavy atom from points 1.5, 3 and 4.5 Å above it, each counted up to 6 Å. Positions are those of the precursor and the atoms that hold it, with the vacuum along +z.", "rates": "Rates are by transition-state theory, from each named method's energies on r²SCAN+rVV10's structures, with a value for each temperature. The spread is the range of the methods' logarithms. rev-vdW-DF2 and optB88-vdW are close kin, so their agreement shows little. Gases are ideal, with their translation, rigid rotation, symmetry number and spin. Calculated vibrations are r²SCAN+rVV10's harmonic ones, of the whole molecule and of the surface's light atoms that it engages. A small imaginary one counts as real, and any under 50 cm⁻¹ is raised to that. Vibrations from the clean face are r²SCAN+rVV10's harmonic ones for the same sort of state without the inhibitor, so they leave out any entropy that crowding takes. Estimated vibrations come from a rule of ours, which turns a gas's rigid motions into soft vibrations and is fitted to calculated ones, so their prefactors are only typical ones. On 919 calculated states, most of them outside that fit, it misses the free energy's thermal part by 12% on average (about 13-fold in a rate at 280 °C), and by far more with bulky ligands, so it's shifted to match a like calculated state where there is one. Every site is taken to cover 0.2 nm², to match the calculated one, to ignore its neighbours and to trap each molecule that strikes it while it's empty. Desorption follows from that by detailed balance. “At once” marks a constant over kT/h, about 10¹³ s⁻¹, where this theory fails and no spread is given. A reaction's rate is how fast an unreacted site is converted for good, if that were its only reaction. A product can fall back until its by-product leaves, or until a further step uses it up, which is assumed to take a second. Only the time that a site spends unreacted is counted, so a rate can exceed that step's. The rate includes the wait for a molecule, so it can't exceed the collisions, and methods that all reach that limit may still differ on the barrier. Tunnelling, other conformers and a weakly bound molecule's free gliding are left out, so the spread isn't the whole error. These are single steps on an ideal face, and not rates of growth."}, "known_errors": ["This method's transition states missed our check against measurements: r²SCAN+rVV10 put 18 of 19, mostly of small molecules on silicon and metals, lower against the gas than experiments do, and was off by 0.38 eV on average (76% of their mean size, or 3.7 decades in a rate at 250 °C), and rev-vdW-DF2 by 0.30 eV (59%). A second check judged r²SCAN+rVV10's mean errors by pass marks that we fixed beforehand. Its measurements are mostly of small molecules, and its desorptions mostly of weakly bound ones, near 200 K. The 55 free-energy barriers to desorption from metals were 22% off, mostly too high, which passes, but is no better than guessing one value for all (rev-vdW-DF2 was 30% off, mostly too low, and misses). Without Au and Ag r²SCAN+rVV10's error is 32%, which would miss. The 31 on bare oxides and graphite were 18% off, which passes (rev-vdW-DF2 was 29% off, and misses). The 20 prefactors of desorption were 1.5 decades off, mostly too high, which only just passes, but is no better than guessing one value for all. The 16 free-energy barriers to a first reaction on metals were 26% off, mostly too low, which misses (rev-vdW-DF2 was 26% off, mostly too low, and misses). The 14 free-energy barriers to a layer's decomposition on metals were 51% off, mostly too high, which misses, and is no better than guessing one value for all (rev-vdW-DF2 was 50% off, and misses). The worst was four times too high, in a perfect layer that left its fragments no free site, and 3 more layers gave no value. The 10 chances that a precursor reacts at a collision were 4.2 decades off, too high in 8, which misses, and is no better than guessing one value for all (rev-vdW-DF2 was 4.0 decades off, too high in 8, and misses). About half of those references are our estimates from the dose that saturates a face, whereas the calculation is for its best site. The 12 chances that H₂ or CH₄ reacts at a collision with a metal were 1.6 decades off, too high in 12, which passes (rev-vdW-DF2 was 1.0 decades off, too high in 10, and passes). The 43 full layers' densities were 27% off, which misses. On metals the outcome was right for 42 of 43 molecules that react on heating, and 18 of 27 that leave whole, which misses. Another 5 of its slowest cases hadn't ended. No rate was checked for a precursor of Mo, Ru or Hf, on a native oxide, or for any precursor on a layer.", "The layer is one packing in a small periodic cell, on an ideal slab, and a missing molecule repeats in every cell. A real layer has a range of gaps, and boundaries and dirt, and can spread aside to make room. A co-reactant can also change it, as by hydrolysing a silane's remaining ligands. So these numbers don't say whether a real film grows. No barrier in a layer has been checked against a measurement.", "Forty cases on layers were searched again, from another seed and with twice the effort. In r²SCAN+rVV10, 76 bound states moved by 0.06 eV on average (5% of the binding), and three were lower by 0.2 to 0.9 eV. 126 reactions' tops moved by 0.15 eV (13% of their mean distance from the gas's level): 12 were lower by 0.2 to 1.3 eV, and 14 higher by 0.2 to 1.0. So the fastest rate at 250 °C moved over a hundredfold on 17 of 75 faces. Both searches share their potentials and their rules for sites, and can miss the same path.", "Outside the rates, energies are electronic ones, extrapolated to no smearing, with no zero-point, thermal or entropy terms and no spin–orbit coupling. They hold for this slab and coverage, and the slab's size wasn't varied for this case.", "These are calculated steps on ideal slabs, and no forecast of whether or where a film grows, even where the methods agree. A rule that we built on such steps called 22 of 50 published cases of selective deposition rightly (44%), where always saying “no selectivity” gets 25.", "The SiOCH slab may not be in its lowest form. "], "doubts": ["This is one patch of 1.5 nm² of one glass, whose sites differ from each other and from other patches'. It has strained small rings, and hollows about 5 Å deep. Its methyls are all on top, where a real low-k film also has them inside, and often pores."], "on_the_full_layer": {"the_layer_alone": {"room_above_the_roomiest_site_Å": 4.8, "gap_eV": {"r²SCAN+rVV10": 5.84, "HSE06-D3(BJ)": 6.82}, "band_edges_from_the_vacuum_eV": {"r²SCAN+rVV10": {"highest_filled": -7.05, "lowest_empty": -1.21}, "HSE06-D3(BJ)": {"highest_filled": -7.82, "lowest_empty": -1.0}}, "dipole_e_Å": 0.02}, "binding": {"value": {"quantity": "adsorption energy of the whole precursor, which is negative where it binds", "eV": {"r²SCAN+rVV10": -0.51, "HSE06-D3(BJ)": -0.49, "optB88-vdW": -0.49, "rev-vdW-DF2": -0.29, "ωB97M-V": -0.49}, "agreement": "The slab's 5 methods with dispersion agree on the sign, and span 0.22 eV, or 43% of r²SCAN+rVV10's value."}, "held_by": "no bond or hydrogen bond, going by distances", "shortest_distances_Å": {"its O to the face's Si": 3.18}, "height_of_its_Ru_above_the_undisturbed_layer's_highest_heavy_atom_Å": -2.2, "bader_charge_of_the_bound_molecule_e": -0.05}, "reactions": [{"sort": "addition of the face's C–H to two of its oxo ligands", "equation": "C–H* + RuO₄ → C–(RuO₄·H)*", "outcome": "DFT converged a saddle. On the way in between the inhibitors, the potential found no hump that lay above both its own top of the reaction and a level 1.1 eV under the gas.", "doubts": ["Some of these results are doubtful; see the notes after them."], "values": [{"quantity": "energy of the saddle, from the layer and the gas apart", "eV": {"r²SCAN+rVV10": 0.73, "HSE06-D3(BJ)": 0.65, "optB88-vdW": 0.7, "rev-vdW-DF2": 0.82, "ωB97M-V": 0.72}, "agreement": "The slab's 5 methods with dispersion agree on the sign, and span 0.17 eV, or 23% of r²SCAN+rVV10's value."}, {"quantity": "barrier, from the bound precursor to the saddle", "eV": {"r²SCAN+rVV10": 1.24, "HSE06-D3(BJ)": 1.15, "optB88-vdW": 1.18, "rev-vdW-DF2": 1.12, "ωB97M-V": 1.21}, "agreement": "The slab's 5 methods with dispersion span 0.12 eV, or 10% of r²SCAN+rVV10's value."}, {"quantity": "that top less the same reaction's on the clean face, each from its own reactants apart, in its own cell and at its own best site, which needn't be the same one", "eV": {"r²SCAN+rVV10": -0.05, "HSE06-D3(BJ)": 0.05, "optB88-vdW": 0.01, "rev-vdW-DF2": 0.0, "ωB97M-V": -0.07}, "agreement": "The slab's 5 methods with dispersion disagree on the sign, and span 0.12 eV, about a value near zero."}, {"quantity": "reaction energy with all the products on the surface, from the layer and the gas apart", "eV": {"r²SCAN+rVV10": -0.99, "HSE06-D3(BJ)": -1.78, "optB88-vdW": -0.86, "rev-vdW-DF2": -0.72, "ωB97M-V": -2.19}, "agreement": "The slab's 5 methods with dispersion agree on the sign, and span 1.47 eV, or 148% of r²SCAN+rVV10's value."}], "states": [{"state": "the reaction's top", "energy_eV": 0.73, "lengths_Å": {"H93–O140": 1.14, "O139–C90": 2.15, "C90–H93": 1.47}, "height_of_its_Ru_above_the_undisturbed_layer's_highest_heavy_atom_Å": -0.3, "bonded_neighbours_Å": {"C90": "H91 1.09, H92 1.09, Si79 1.88", "H93": "O140 1.14", "O139": "Ru138 1.73", "O140": "H93 1.14, Ru138 1.79"}, "bader_charges_e": {"C90": -0.79, "H93": 0.44, "O139": -0.62, "O140": -0.82}, "gap_eV": {"r²SCAN+rVV10": 1.99, "HSE06-D3(BJ)": 3.01}, "dipole_e_Å": -0.33}, {"state": "the products on the surface", "energy_eV": -0.99, "lengths_Å": {"H93–O140": 0.97, "O139–C90": 1.43, "C90–H93": 2.4}, "height_of_its_Ru_above_the_undisturbed_layer's_highest_heavy_atom_Å": 0.0, "bonded_neighbours_Å": {"C90": "H91 1.10, H92 1.10, O139 1.43, Si79 1.89", "H93": "O140 0.97", "O139": "C90 1.43, Ru138 1.88", "O140": "H93 0.97, Ru138 1.89"}, "bader_charges_e": {"C90": -0.18, "H93": 0.58, "O139": -0.94, "O140": -1.02}, "gap_eV": {"r²SCAN+rVV10": 1.6, "HSE06-D3(BJ)": 3.05}, "dipole_e_Å": -0.47}], "notes_on_the_results": {"doubts": ["Its saddle wasn't followed down to the reactants and the products."]}}, {"sort": "an attack at a C–H bond of the inhibitor's, whose carbon is bonded to C", "equation": "[C₈H₁₇O₃P]H* + RuO₄ → [C₈H₁₇O₃P]ORuO₂(OH)*", "outcome": "DFT converged a saddle, which in the learned potential leads from the whole precursor to the products. On the way in between the inhibitors, the potential found no hump that lay above both its own top of the reaction and a level 1.1 eV under the gas.", "values": [{"quantity": "energy of the saddle, from the layer and the gas apart", "eV": {"r²SCAN+rVV10": 0.59, "HSE06-D3(BJ)": 0.53, "optB88-vdW": 0.53, "rev-vdW-DF2": 0.57, "ωB97M-V": 0.69}, "agreement": "The slab's 5 methods with dispersion agree on the sign, and span 0.16 eV, or 27% of r²SCAN+rVV10's value."}, {"quantity": "barrier, from the bound precursor to the saddle", "eV": {"r²SCAN+rVV10": 1.1, "HSE06-D3(BJ)": 1.02, "optB88-vdW": 1.02, "rev-vdW-DF2": 0.87, "ωB97M-V": 1.18}, "agreement": "The slab's 5 methods with dispersion span 0.31 eV, or 28% of r²SCAN+rVV10's value."}, {"quantity": "reaction energy with all the products on the surface, from the layer and the gas apart", "eV": {"r²SCAN+rVV10": -1.53, "HSE06-D3(BJ)": -2.29, "optB88-vdW": -1.33, "rev-vdW-DF2": -1.27, "ωB97M-V": -2.71}, "agreement": "The slab's 5 methods with dispersion agree on the sign, and span 1.44 eV, or 94% of r²SCAN+rVV10's value."}], "notes": ["In HSE06-D3(BJ) the atoms' moments differ much from r²SCAN+rVV10's in the reaction's top.", "In ωB97M-V the atoms' moments differ much from r²SCAN+rVV10's in the reaction's top."], "states": [{"state": "the reaction's top", "energy_eV": 0.59, "lengths_Å": {"H123–O139": 1.22, "C109–O140": 2.6, "C109–H123": 1.36}, "height_of_its_Ru_above_the_undisturbed_layer's_highest_heavy_atom_Å": 1.8, "bonded_neighbours_Å": {"C109": "H124 1.10, H123 1.36, C108 1.49, C110 1.49", "H123": "O139 1.22, C109 1.36", "O139": "H123 1.22, Ru138 1.78", "O140": "Ru138 1.72"}, "bader_charges_e": {"C109": -0.09, "H123": 0.34, "O139": -0.82, "O140": -0.65}, "gap_eV": {"r²SCAN+rVV10": 1.51, "HSE06-D3(BJ)": 2.5}, "dipole_e_Å": -0.4}, {"state": "the products on the surface", "energy_eV": -1.53, "lengths_Å": {"H123–O139": 0.99, "C109–O140": 1.44, "C109–H123": 2.55}, "height_of_its_Ru_above_the_undisturbed_layer's_highest_heavy_atom_Å": 2.0, "bonded_neighbours_Å": {"C109": "H124 1.09, O140 1.44, C108 1.52, C110 1.53", "H123": "O139 0.99", "O139": "H123 0.99, Ru138 1.89", "O140": "C109 1.44, Ru138 1.87"}, "bader_charges_e": {"C109": 0.49, "H123": 0.61, "O139": -1.05, "O140": -0.94}, "gap_eV": {"r²SCAN+rVV10": 1.46, "HSE06-D3(BJ)": 2.9}, "dipole_e_Å": -0.65}], "positions_Å": {"the reaction's top": "C108 21.62 -2.01 19.90; C109 20.63 -1.32 19.03; C110 19.18 -1.69 19.11; H123 20.81 0.03 19.09; H124 21.00 -1.22 18.00; Ru138 20.51 1.85 20.56; O139 21.05 1.22 18.98; O140 20.06 0.25 21.02; O141 21.79 2.40 21.50; O142 19.14 2.82 20.40"}}], "not_searched": ["The clean face's reaction O–H* + RuO₄ → O–RuO₃(OH)* wasn't searched here."], "rates": {"celsius": [150, 250, 350], "gas_pressure_Pa": 10, "log10_collisions_with_a_site_per_second": [4.3, 4.3, 4.2], "the_whole_molecule": {"vibrations": "estimated", "entropy_of_adsorption_J_per_mol_K_at_250_C_and_1_bar": -141, "desorption": {"log10_prefactor_per_second_at_250_C": 15.4, "arrhenius_activation_energy_eV_at_250_C": {"r²SCAN+rVV10": 0.4, "optB88-vdW": 0.37, "HSE06-D3(BJ)": 0.38, "ωB97M-V": 0.38}, "log10_rate_constant_per_second": {"r²SCAN+rVV10": [10.6, 11.6, 12.2], "rev-vdW-DF2": ["at once", "at once", "at once"], "optB88-vdW": [10.9, 11.8, 12.4], "HSE06-D3(BJ)": [10.8, 11.7, 12.3], "ωB97M-V": [10.9, 11.8, 12.3]}}, "log10_share_of_sites_taken_if_it_did_not_react": {"r²SCAN+rVV10": [-6.3, -7.3, -7.9], "rev-vdW-DF2": [-8.9, -9.4, -9.7], "optB88-vdW": [-6.6, -7.6, -8.2], "HSE06-D3(BJ)": [-6.5, -7.5, -8.1], "ωB97M-V": [-6.6, -7.5, -8.1], "spread": [2.6, 2.1, 1.8]}}, "reactions": [{"equation": "C–H* + RuO₄ → C–(RuO₄·H)*", "vibrations": "calculated and from the clean face and estimated", "over_its_transition_state_from_the_bound_molecule": {"log10_prefactor_per_second_at_250_C": 11.5, "log10_rate_constant_per_second": {"r²SCAN+rVV10": [-2.0, 0.6, 2.3], "rev-vdW-DF2": [-0.5, 1.8, 3.3], "optB88-vdW": [-1.3, 1.2, 2.8], "HSE06-D3(BJ)": [-0.8, 1.5, 3.1], "ωB97M-V": [-1.6, 0.9, 2.6], "spread": [1.5, 1.2, 1.0]}}, "log10_rate_per_site_per_second_if_it_were_the_only_reaction": {"r²SCAN+rVV10": [-8.3, -6.7, -6.0], "rev-vdW-DF2": [-9.4, -7.7, -8.0], "optB88-vdW": [-7.9, -6.5, -6.9], "HSE06-D3(BJ)": [-7.4, -6.0, -5.0], "ωB97M-V": [-8.2, -6.6, -5.5], "spread": [2.0, 1.7, 3.0]}}, {"equation": "[C₈H₁₇O₃P]H* + RuO₄ → [C₈H₁₇O₃P]ORuO₂(OH)*, where the inhibitor's group is in square brackets", "vibrations": "calculated and estimated", "over_its_transition_state_from_the_bound_molecule": {"log10_prefactor_per_second_at_250_C": 12.3, "arrhenius_activation_energy_eV_at_250_C": {"r²SCAN+rVV10": 0.96, "rev-vdW-DF2": 0.72, "optB88-vdW": 0.87, "HSE06-D3(BJ)": 0.88, "ωB97M-V": 1.03}, "log10_rate_constant_per_second": {"r²SCAN+rVV10": [0.9, 3.0, 4.5], "rev-vdW-DF2": [3.7, 5.3, 6.4], "optB88-vdW": [1.8, 3.8, 5.2], "HSE06-D3(BJ)": [1.8, 3.8, 5.2], "ωB97M-V": [0.0, 2.3, 3.9], "spread": [3.7, 3.0, 2.5]}}, "log10_reverse_rate_constant_per_second": {"r²SCAN+rVV10": [-9.4, -5.0, -2.0], "rev-vdW-DF2": [-6.1, -2.3, 0.3], "optB88-vdW": [-6.4, -2.5, 0.1], "HSE06-D3(BJ)": [-17.7, -11.7, -7.6], "ωB97M-V": [-24.6, -17.3, -12.3], "spread": [18.5, 15.0, 12.6]}, "log10_chance_that_a_colliding_molecule_reacts_before_it_leaves": {"r²SCAN+rVV10": [-9.7, -8.5, -7.6], "rev-vdW-DF2": [-9.5, -8.3, -8.0], "optB88-vdW": [-9.1, -8.0, -7.5], "HSE06-D3(BJ)": [-9.0, -7.9, -7.1], "ωB97M-V": [-10.9, -9.5, -8.4], "spread": [1.9, 1.6, 1.3]}, "log10_rate_per_site_per_second_if_it_were_the_only_reaction": {"r²SCAN+rVV10": [-5.4, -4.3, -3.4], "rev-vdW-DF2": [-5.2, -4.1, -3.7], "optB88-vdW": [-4.8, -3.7, -3.3], "HSE06-D3(BJ)": [-4.7, -3.7, -2.9], "ωB97M-V": [-6.6, -5.2, -4.2], "spread": [1.9, 1.5, 1.3]}}]}}, "run_times": ["annealing of the layer with the learned potential PET-MAD and D3(BJ) (137 atoms): 405 s on 16 vCPUs (AMD EPYC).", "search for the precursor's poses on the layer with the learned potential PET-MAD and D3(BJ) (142 atoms): 804 s on 16 vCPUs (AMD EPYC).", "search for the precursor's reaction in the layer with the learned potential PET-MAD and D3(BJ), 2 runs (142 atoms): 1,917 to 2,713 s each on 16 vCPUs (AMD EPYC).", "r²SCAN+rVV10 relaxation of a molecule in the DFT code, with the learned potential PET-MAD choosing the steps (5 atoms): 27 s on 8 vCPUs (AMD EPYC).", "r²SCAN+rVV10 single point of a molecule in the DFT code, with a search for lower electronic states (5 atoms): 35 s on 8 vCPUs (AMD EPYC).", "r²SCAN+rVV10 relaxation, with the learned potential PET-MAD choosing the steps, 8 runs (137 to 142 atoms): 38 to 152 s each on 16 vCPUs (AMD EPYC, Intel Xeon).", "anneals by molecular dynamics, and relaxations with a learned potential, and not DFT, 4 runs (142 atoms): 86 to 274 s each on one shared H100.", "r²SCAN+rVV10 single point, with a search for lower electronic states, 6 runs (137 to 142 atoms): 56 to 181 s each on 16 vCPUs (AMD EPYC, Intel Xeon).", "r²SCAN+rVV10 search for a saddle in the DFT code, with the learned potential PET-MAD choosing the steps, 2 runs (142 atoms): 218 to 398 s each on 16 vCPUs (Intel Xeon).", "rev-vdW-DF2 single point, with a search for lower electronic states (137 atoms): 39 s on 16 vCPUs (AMD EPYC).", "optB88-vdW single point, with a search for lower electronic states (137 atoms): 39 s on 16 vCPUs (AMD EPYC).", "HSE06-D3(BJ) single point, with a search for lower electronic states (137 atoms): 251 s on 16 vCPUs (Intel Xeon).", "ωB97M-V single point, with a search for lower electronic states (137 atoms): 576 s on 16 vCPUs (AMD EPYC).", "rev-vdW-DF2 single point of a molecule in the DFT code, with a search for lower electronic states (5 atoms): 14 s on 8 vCPUs (AMD EPYC).", "optB88-vdW single point of a molecule in the DFT code, with a search for lower electronic states (5 atoms): 13 s on 8 vCPUs (AMD EPYC).", "HSE06-D3(BJ) single point of a molecule in the DFT code, with a search for lower electronic states (5 atoms): 16 s on 8 vCPUs (AMD EPYC).", "ωB97M-V single point of a molecule in the DFT code, with a search for lower electronic states (5 atoms): 36 s on 8 vCPUs (AMD EPYC).", "rev-vdW-DF2 single points on 5 structures in the DFT code, with a search for lower electronic states (142 atoms): 819 s on 16 vCPUs (Intel Xeon).", "optB88-vdW single points on 5 structures in the DFT code, with a search for lower electronic states (142 atoms): 395 s on 16 vCPUs (AMD EPYC).", "HSE06-D3(BJ) single points on 5 structures in the DFT code, with a search for lower electronic states (142 atoms): 5,405 s on 16 vCPUs (Intel Xeon).", "ωB97M-V single points on 5 structures in the DFT code, with a search for lower electronic states (142 atoms): 7,763 s on 16 vCPUs (AMD EPYC).", "r²SCAN+rVV10 force constants by finite differences in the DFT code, 4 runs (137 to 142 atoms): 300 to 609 s each on 16 vCPUs (AMD EPYC, Intel Xeon).", "r²SCAN+rVV10 force constants by finite differences in the DFT code (5 atoms): 96 s on 8 vCPUs (AMD EPYC)."]}